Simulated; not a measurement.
{"step": "CH3N(CH2)CH3* → CH3N(CH)CH3* + H*", "face": "RuAl(110)", "about": "Part of a network of reactions for the thermal atomic layer deposition of RuAl on itself. The slab was cut from the crystal at rev-vdW-DF2's lattice (a = 2.993 Å), and is 6.3 Å thick, with its lowest 50% of atoms held and Al and Ru outermost. In rev-vdW-DF2 its surface energy is 42% above that of the lowest face that was tried, (100), at chemical potentials midway between those of the film's equilibria with its two neighbouring solids. In rev-vdW-DF2's tests of this slab with Cl, CO and an adatom, a finer k-mesh than the energies' moved an energy of adsorption by up to 0.007 eV (0.4%), a wider cell (where the site was the same) by 0.01 eV (0.6%), and more held layers by 0.05 eV (2.7%), where the percentages are of those energies' mean size. The clean slab has no moment in rev-vdW-DF2, but r²SCAN+rVV10 has a magnetic state that is 1 meV an atom lower, which isn't used.", "method": "Plane-wave PAW DFT in our DFT code. rev-vdW-DF2 made the structures and vibrations, from starts that learned potentials proposed, and r²SCAN+rVV10, optB88-vdW and RPBE are single points on those structures. optB88-vdW is close kin to rev-vdW-DF2, so their agreement shows little, and RPBE has no dispersion, so it binds large fragments too weakly. A star marks what is adsorbed. Each fragment is alone in its cell on a clean face, where a film that grows is crowded and rough. Energies are electronic, with no zero-point energy unless they say so. The slab is Al32Ru32, with its lowest 32 atoms held, in a cell of 1.01 nm² by 25 Å, with a dipole correction. Its k-mesh is 2×2 shifted for structures and 3×3 for energies, which are extrapolated from a Gaussian smearing of 0.2 eV. Each energy had a search for lower electronic states. rev-vdW-DF2's also tested for a magnet, and the other methods have spin only where it found one. Wavenumbers are with the slab held still, so by the reduced mass the stretch of a bond to one of its atoms is too low, by up to about half where that atom is much the lighter. Reactants and products are each at their lowest found, and apart, from runs that aren't among those timed here. Atoms count as bonded within 1.22 times the sum of their covalent radii plus 0.1 Å, and hollows of different stacking aren't told apart.", "search": "The learned potential PET-MAD began 18 scans and 40 guesses with the bonds half made, and refined the lowest, which it also tried at 24 other places. Another learned potential climbed from 32 copies of the lowest tops. DFT tried 2 of the lowest paths, and a lower one may exist. Moves between sites and conformers are taken to be faster than the step. One calculator jumped between all these structures, which is the likely cause of any warning on its trajectory's energy.", "known_errors": ["Against 15 barriers of small molecules on Ru, Rh, Ir and NiAl, derived from measurements (three are those of functionals that match molecular beams, one of them RPBE), the mean absolute error was 0.41 eV (46% of the mean size) in rev-vdW-DF2, 0.50 (55%) in r²SCAN+rVV10, 0.35 (39%) in optB88-vdW and 0.16 (18%) in RPBE. On average rev-vdW-DF2 put the 7 from the gas 0.56 eV (77%) too low, the 5 splittings on the surface 0.29 eV (31%) too low and the 3 recombinations 0.28 eV (22%) too high. In rev-vdW-DF2, 29 differences between them of over 0.2 eV (0.87 on average) were 58% off, and 86% had the right sign. So rev-vdW-DF2 missed our pass mark (0.2 eV and 25%, with differences under 50% off and 85% right in sign). RPBE met it. Trends between faces are barely tested. No measured case had a halogen, a precursor or a large ligand, or was on Mo or a silicide.", "A random 162 steps were searched again on PET-MAD alone, about three times as hard and from another seed. In rev-vdW-DF2 its top was over 0.1 eV lower (about 14% of a typical barrier) in 24, and that much higher in 11. Only 10 of the lower ones were converged saddles that lead to the products, and those were at most 0.5 eV lower.", "As a test of the program alone, VASP made r²SCAN+rVV10 single points on the same structures for 1099 steps of smaller fragments without spin. Its barriers differed from our DFT code's by a mean 0.004 eV (0.6% of their mean size), and by at most 0.03."], "outcome": "The top is a saddle that was converged on DFT's forces, with a negative curvature along its mode. DFT relaxations from its two sides gave the structures before and after it. Those could stop at 0.05 eV/Å, so either may be a shelf and no true minimum.", "top_above_the_reactants_eV": {"rev-vdW-DF2": 0.22, "r²SCAN+rVV10": 0.22, "optB88-vdW": 0.27, "RPBE": 0.25, "range": "0.05 eV, 21% of their mean size (0.05 eV without RPBE)"}, "reaction_energy_eV": {"rev-vdW-DF2": -0.35, "r²SCAN+rVV10": -0.41, "optB88-vdW": -0.34, "RPBE": -0.29, "range": "0.12 eV, 35% of their mean size (0.07 eV without RPBE)", "signs": "agree"}, "rates": {"about": "By transition-state theory, at kT/h over the highest in free energy of the top and the two sides, with no tunnelling, diffusion or count of equivalent paths. Where two fragments meet, a constant is per site, and is to be multiplied by both coverages. The adsorbate's atoms vibrate harmonically on a rigid slab, with imaginary modes and those under 50 cm⁻¹ raised to that, which understates the entropy of what is loosely bound.", "°C": [200, 300, 400], "forward": {"rev-vdW-DF2_zero_point_change_to_the_top_eV": -0.13, "rev-vdW-DF2_prefactor_over_the_top_at_300_°C_per_s": "4.9e+12", "log10_rate_constant_per_s": {"rev-vdW-DF2": [11.7, 11.9, 12.1], "r²SCAN+rVV10": [11.7, 11.9, 12.1], "optB88-vdW": [11.1, 11.5, 11.7], "RPBE": [11.3, 11.6, 11.8], "range": [0.6, 0.4, 0.4], "range_without_RPBE": [0.6, 0.4, 0.4]}}, "backward": {"rev-vdW-DF2_zero_point_change_to_the_top_eV": 0.02, "rev-vdW-DF2_prefactor_over_the_top_at_300_°C_per_s": "6.9e+12", "log10_rate_constant_per_s": {"rev-vdW-DF2": [6.5, 7.6, 8.4], "r²SCAN+rVV10": [5.8, 7.1, 8.0], "optB88-vdW": [6.1, 7.3, 8.1], "RPBE": [6.8, 7.8, 8.6], "range": [1.0, 0.7, 0.6], "range_without_RPBE": [0.7, 0.5, 0.4]}}}, "in_rev-vdW-DF2": {"apart": {"CH3N(CH2)CH3*": "C to 1 Al and 2 Ru; N to 1 Ru", "CH3N(CH)CH3*": "C to 1 Al and 2 Ru; N to 1 Al", "H*": "H to 2 Ru"}, "along_the_path": {"before": {"eV_against_the_top_on_the_structures_mesh": -0.23, "parting_C1–H2_Å": 1.15, "bonded": "C to 1 Al and 2 Ru; N to 1 Ru"}, "top": {"eV_against_the_top_on_the_structures_mesh": 0.0, "parting_C1–H2_Å": 1.54, "bonded": "C to 1 Al and 2 Ru; H to 1 Ru; N to 1 Ru"}, "after": {"eV_against_the_top_on_the_structures_mesh": -0.63, "parting_C1–H2_Å": 2.9, "bonded": "C to 1 Al and 2 Ru; H to 2 Ru; N to 1 Ru"}}, "at_the_top": {"bonds_to_the_slab_Å": {"C1–Ru(s)": [2.1, 2.17], "C1–Al(s)": [2.33], "H2–Ru(s)": [1.69], "N4–Ru(s)": [2.21]}, "own_bonds_Å": {"C1–N4": 1.45, "N4–C5": 1.47, "N4–C9": 1.48}, "bader_charge_e": -0.4, "bader_charges_e": {"C1": -0.14, "N4": -0.95, "C5": 0.3, "C9": 0.3}, "work_function_eV": {"clean": 4.91, "with_it": 3.88}, "d_band_centre_of_the_bonded_atoms_when_clean_eV": -0.83, "largest_move_of_a_slab_atom_Å": 0.22, "wavenumbers_cm-1": "819i 81 118 155 201 235 268 275 374 436 463 511 619 799 945 986 1011 1077 1122 1137 1226 1297 1379 1402 1421 1425 1442 1446 1733 2830 2905 2911 2988 3010 3026 3048", "structure_Å": "C1 0.00 0.00 1.60; H2 1.22 0.91 1.83; H3 -0.76 0.63 2.10; N4 0.06 -1.26 2.31; C5 1.32 -1.66 2.97; H6 2.18 -1.34 2.37; H7 1.39 -1.16 3.96; H8 1.34 -2.75 3.09; C9 -1.06 -1.49 3.25; H10 -0.88 -0.96 4.20; H11 -2.00 -1.13 2.80; H12 -1.15 -2.56 3.44; Al(s) -1.36 0.83 -0.10; Ru(s) 1.33 0.73 0.15; Ru(s) -0.40 -1.58 0.18"}}, "run_times": ["a search for a fragment's poses with the learned potential PET-MAD (76 atoms): 276 s on 16 vCPUs (AMD EPYC).", "a search for a step's saddles with the learned potential PET-MAD (76 atoms): 398 s on 16 vCPUs (AMD EPYC).", "rev-vdW-DF2 search for a saddle and its ends in our DFT code, with the learned potential PET-MAD choosing the steps (76 atoms): 1,618 s on 16 vCPUs (Intel Xeon).", "rev-vdW-DF2 relaxation of a slab in our DFT code (64 atoms): 22 s on 16 vCPUs (AMD EPYC).", "rev-vdW-DF2 single point on a slab in our DFT code, with a search for lower electronic states, 3 runs (64 to 76 atoms): 15 to 615 s each on 16 vCPUs (AMD EPYC, Intel Xeon).", "r²SCAN+rVV10 single point on a slab in our DFT code, with a search for lower electronic states, 2 runs (64 to 76 atoms): 121 to 202 s each on 16 vCPUs (AMD EPYC, Intel Xeon).", "optB88-vdW single point on a slab in our DFT code, with a search for lower electronic states, 2 runs (64 to 76 atoms): 29 to 40 s each on 16 vCPUs (AMD EPYC).", "RPBE single point on a slab in our DFT code, with a search for lower electronic states, 2 runs (64 to 76 atoms): 24 to 51 s each on 16 vCPUs (AMD EPYC, Intel Xeon).", "searches for saddles and their ends with a learned potential, and not DFT (76 atoms): 6 s on one shared H100.", "rev-vdW-DF2 force constants of an adsorbate by finite differences in our DFT code, 2 runs (76 atoms): 459 to 683 s each on 16 vCPUs (AMD EPYC, Intel Xeon)."]}